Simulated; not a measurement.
{"formula": "Zr3Al2", "space_group": "P4_2/mnm", "property": "relaxed structure and formation energy", "method": {"name": "r²SCAN", "program": "dft", "known_error": "On alloys and other crystals with few anions or none in our tests, it missed measured formation enthalpies by 0.05 eV per atom and volumes by 1.5% on average. Its competing phases and elements may have used one too. Put on one zero, their energies agreed within 0.13 meV per atom in nine of ten, but about one magnetic run in fifty ended in another state."}, "notes": ["A learned potential took the relaxation's first steps, and DFT finished it. No distortion of lower symmetry was looked for, except any that an order of spins or orbitals brings, so the crystal may be unstable against one.", "The hull is built from a list of measured and predicted phases of these elements, in the same method. Most of those were relaxed by a learned potential and then loosely by DFT, which in a few left the potential's cell as it was.", "In our tests the cohesive energies of 22 transition metals missed by 0.4 eV per atom on average, and a compound carries its elements' errors in proportion.", "The states at the Fermi level are averaged over about 0.1 eV.", "A label such as Zr1 counts that element's sites, in the structure's order.", "The formation energy is relative to ω-Zr (lower in r²SCAN than its usual form) and fcc Al."], "caution": "Some of these results are doubtful; see the notes after them.", "structure": {"cell": {"a": 7.66, "c": 6.977}, "sites": [["Zr", "4d", 0, 0.5, 0.25], ["Zr", "4f", 0.1582, 0.1582, 0], ["Zr", "4g", 0.3025, 0.6975, 0], ["Al", "8j", 0.3792, 0.3792, 0.2151]], "relaxed_in": "r²SCAN", "before_relaxation": {"source": "a calculated one from the Materials Project", "space_group": "P4_2/mnm", "cell": {"a": 7.654, "c": 6.983}, "sites": [["Zr", "4d", 0, 0.5, 0.25], ["Zr", "4f", 0.1586, 0.1586, 0], ["Zr", "4g", 0.3028, 0.6972, 0], ["Al", "8j", 0.3792, 0.3792, 0.2158]]}}, "values": {"formation_energy_eV_per_atom": -0.442, "energy_above_hull_meV_per_atom": 37, "cohesive_energy_eV_per_atom": 5.29, "band_gap_eV": 0.0, "states_at_fermi_level_per_eV_per_atom": 1.03, "unenhanced_sommerfeld_coefficient_mJ_per_K2_per_mol_of_atoms": 2.42, "density_g_per_cm3": 5.32, "volume_Å3_per_atom": 20.47, "magnetic_order": "none", "dimensions_of_bonding": 3, "is_polar": false, "nearest_neighbours_Å": {"Al–Al": 2.62, "Zr–Al": 2.8}, "neighbours": {"Zr1": "4 Al at 3.06 Å and 10 Zr (4 at 3.27, 4 at 3.37 and 2 at 3.49 Å)", "Zr2": "6 Al (2 at 2.83 and 4 at 2.93 Å) and 9 Zr at 3.37 to 3.70 Å", "Zr3": "6 Al (2 at 2.80 and 4 at 2.92 Å) and 8 Zr (4 at 3.27, 2 at 3.51 and 2 at 3.70 Å)", "Al": "2 Al at 2.62 and 3.00 Å and 8 Zr at 2.80 to 3.06 Å"}, "lowest_mixture_of_other_formulas": [{"formula": "Zr4Al3", "space_group": "P6/mmm", "share_of_atoms": 0.84, "formation_energy_eV_per_atom": -0.512, "structure_is_from": "the Materials Project"}, {"formula": "Zr3Al", "space_group": "Pm-3m", "share_of_atoms": 0.16, "formation_energy_eV_per_atom": -0.309, "structure_is_from": "the Materials Project"}], "energy_above_that_mixture_meV_per_atom": 37}, "measured": ["Measured: band gap 0 eV (metallic, no gap).", "Measured: density 5.34 g/cm³ (X-ray density).", "Measured: formation enthalpy -245 kJ/mol (tetragonal Al2Zr3 type (tP20), 298 K, solution calorimetry in liquid Al).", "Measured: formation enthalpy -245 kJ/mol, or -0.5079 eV/atom (tetragonal Al2Zr3 type (tP20), 298 K, solution calorimetry in liquid Al)."], "notes_on_the_results": {"notes": ["Learned potentials relaxed some other structures of this formula and put them higher, and DFT didn't calculate them, so one may still be lower. The nearest is in space group P4/mbm, and is estimated to lie about 5 meV per atom higher.", "The relaxed crystal is itself among the listed phases, one from the Materials Project, and the Materials Project or the COD lists a sample in its space group.", "No lower state came from starting with parallel or opposed spins. The first, coarse run had moments, which died in the relaxation."]}, "run_times": {"relaxation_and_ground_state": ["r²SCAN single point, 3 runs (20 atoms): from 11 s (108 k-points, light settings) to 43 s (36 k-points, spin-polarised) on 4 vCPUs, summing to 70 s.", "r²SCAN single point, 15 runs: from 9 s (20 atoms, 250 k-points) to 52 s (40 atoms, 4×4×4 k-mesh, spin-polarised, light settings) on 16 vCPUs (AMD EPYC), summing to 5.3 min.", "r²SCAN relaxation, 3 runs (20 atoms): from 15 s (250 k-points, 4 steps) to 97 s (96 k-points, spin-polarised, 6 steps) on 16 vCPUs, summing to 2.5 min.", "r²SCAN single point with band energies (20 atoms, 108 k-points, bands at 77 k-points): 12 s on 16 vCPUs (AMD EPYC).", "Together these used 2.2 vCPU-hours."]}}